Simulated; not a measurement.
{"formula": "Ni3PtGa2", "space_group": "Cmmm", "property": "plasma frequency and Fermi velocity", "method": {"name": "r²SCAN", "program": "The DFT code and BoltzTraP2 26.3.1", "known_error": "In our tests on 28 metals, its plasma frequencies missed the measured ones by 13% in the median and were mostly too high, most of all in the magnets Fe and FeSn, at 1.7 and 2.6 times the measured."}, "notes": ["BoltzTraP2 interpolated the bands from 469 irreducible k-points. The sums over the Fermi surface are at 300 K, without spin–orbit coupling. The plasma frequency is Drude's, unscreened. All electrons are taken to have one mean free path λ, which isn't calculated. Correlations that make electrons heavier are left out."], "values": {"plasma_frequency_eV": 4.1, "rms_fermi_velocity_1e5_m_per_s": 4.2, "resistivity_times_mean_free_path_1e-16_ohm_m2": 13.0, "lowest_plasma_frequency_eV": 3.32, "highest_plasma_frequency_eV": 4.9, "resistivity_times_mean_free_path_along_best_axis_1e-16_ohm_m2": 9.58, "resistivity_times_mean_free_path_along_worst_axis_1e-16_ohm_m2": 18.0}, "structure": {"cell": {"a": 3.75, "b": 11.175, "c": 3.532}, "sites": [["Ni", "2a", 0, 0, 0], ["Ni", "4i", 0, 0.326, 0], ["Pt", "2c", 0.5, 0, 0.5], ["Ga", "4j", 0, 0.161, 0.5]], "relaxed_in": "r²SCAN", "starting_structure": "a calculated one from the Alexandria database"}, "ground_state": {"method": "r²SCAN", "program": "dft", "energy_above_hull_meV_per_atom": 60, "magnetic_order": "none"}, "notes_on_the_results": {"notes": ["The plasma frequency is 4.90 eV along c, 3.91 along a and 3.32 along b, with a root mean square of 4.10. On their own k-mesh, these sums have 0.45 states per eV and atom at the Fermi level.", "The resistivity times λ is 9.58 × 10⁻¹⁶ Ω m² along c, 14.2 along a and 18.0 along b, with a harmonic mean of 13.0."]}, "run_times": {"this_property": ["r²SCAN single point with band energies, 2 runs (6 atoms, 576 k-points): 9 s (bands at 170 k-points) and 13 s (bands at 320 k-points) on 4 vCPUs (AMD EPYC).", "r²SCAN single point with band energies (6 atoms, 576 k-points, bands at 469 k-points): 8 s on 16 vCPUs (AMD EPYC).", "BoltzTraP2, band interpolation and Boltzmann transport, 2 runs (6 atoms): 4 s (6 bands, 170 irreducible k-points) and 5 s (5 bands, 469 irreducible k-points) on 4 vCPUs (AMD EPYC).", "Together these used 4.2 vCPU-minutes."]}}